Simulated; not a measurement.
{"formula": "Co2NiRh5", "space_group": "I4/mmm", "property": "relaxed structure and formation energy", "method": {"name": "r²SCAN", "program": "dft", "known_error": "On magnetic metals in our tests, it missed measured formation enthalpies by 0.08 eV per atom and volumes by 2% on average. Its competing phases and elements may have used any of our builds. Put on one zero, their energies agreed within 0.13 meV per atom in nine of ten, but about one magnetic run in fifty ended in another state."}, "notes": ["A learned potential took the relaxation's first steps, and DFT finished it. No distortion of lower symmetry was looked for, except any that an order of spins or orbitals brings, so the crystal may be unstable against one.", "The hull is built from a list of measured and predicted phases of these elements, in the same method. Most of those were relaxed by a learned potential and then loosely by DFT, which in a few left the potential's cell as it was.", "In our tests the cohesive energies of 22 transition metals missed by 0.4 eV per atom on average, and a compound carries its elements' errors in proportion.", "The states at the Fermi level are averaged over about 0.1 eV.", "A label such as Rh1 counts that element's sites, in the structure's order.", "The formation energy is relative to ferromagnetic fcc Co (lower in r²SCAN than its usual form), ferromagnetic fcc Ni and fcc Rh.", "Our list of phases has no other structure of this formula, so none was compared.", "r²SCAN puts the magnetic metals Cr, Fe and Co too low in energy beside many of their compounds, so one that has been made can seem unstable, most of all where that element is among its competing phases. In our tests, the formation energies of CoSb, Co₂P, Zr₂Co, HfCo₂, FeGe, FeSi and Cr₃Si lay about 0.1 to 0.2 eV per atom above measured ones, but those of Pt's alloys with Cr or Fe (CrPt₃, FePt, FePt₃ and Fe₃Pt) lay about as far below.", "The calculation leaves out spin–orbit coupling, which is strong on Rh, and can change or remove the moments, and with them the order and any gap.", "r²SCAN can give a metal moments that are too large, or that the real one lacks, and can choose the wrong order."], "structure": {"cell": {"a": 5.33, "c": 7.299}, "sites": [["Co", "4c", 0, 0.5, 0], ["Ni", "2a", 0, 0, 0], ["Rh", "2b", 0, 0, 0.5], ["Rh", "8f", 0.25, 0.25, 0.25]], "relaxed_in": "r²SCAN", "before_relaxation": {"source": "a calculated one from the Alexandria database", "space_group": "I4/mmm", "cell": {"a": 5.336, "c": 7.441}, "sites": [["Co", "4c", 0, 0.5, 0], ["Ni", "2a", 0, 0, 0], ["Rh", "2b", 0, 0, 0.5], ["Rh", "8f", 0.25, 0.25, 0.25]]}}, "values": {"formation_energy_eV_per_atom": 0.027, "energy_above_hull_meV_per_atom": 41, "cohesive_energy_eV_per_atom": 5.14, "band_gap_eV": 0.0, "states_at_fermi_level_per_eV_per_atom": 0.86, "unenhanced_sommerfeld_coefficient_mJ_per_K2_per_mol_of_atoms": 2.03, "density_g_per_cm3": 11.07, "volume_Å3_per_atom": 12.96, "magnetic_order": "ferromagnetic", "kind_of_order_is_decided_in_this_method": true, "net_moment_μB_per_formula_unit": 8.46, "dimensions_of_bonding": 3, "is_polar": false, "nearest_neighbours_Å": {"Co–Rh": 2.62, "Ni–Rh": 2.62, "Rh–Rh": 2.62}, "neighbours": {"Co": "10 Rh (8 at 2.62 and 2 at 2.66 Å) and 2 Ni at 2.66 Å [cuboctahedron]", "Ni": "8 Rh at 2.62 Å and 4 Co at 2.66 Å [cuboctahedron]", "Rh1": "8 Rh at 2.62 Å and 4 Co at 2.66 Å [cuboctahedron]", "Rh2": "4 Co at 2.62 Å, 2 Ni at 2.62 Å and 6 Rh (2 at 2.62 and 4 at 2.66 Å) [cuboctahedron]"}, "shortest_distances_of_other_pairs_Å": {"Co–Co": 3.65}, "lowest_mixture_of_other_formulas": [{"formula": "Co7Rh6", "space_group": "R-3m", "share_of_atoms": 0.464, "formation_energy_eV_per_atom": -0.029, "structure_is_from": "our own calculations"}, {"formula": "Rh", "share_of_atoms": 0.38}, {"formula": "Ni4Rh", "space_group": "I4/m", "share_of_atoms": 0.156, "formation_energy_eV_per_atom": -0.002, "structure_is_from": "Alexandria"}], "energy_above_that_mixture_meV_per_atom": 41}, "run_times": {"relaxation_and_ground_state": ["The learned potential PET-OMat, first guess at the structure, which DFT may not use (8 atoms): 10 s on 4 vCPUs (Intel Xeon).", "r²SCAN single point, 16 runs: from 6 s (8 atoms, 7×7×7 k-mesh, light settings) to 34 s (16 atoms, 150 k-points, spin-polarised, light settings) on 4 vCPUs (AMD EPYC), summing to 4.5 min.", "r²SCAN single point, 8 runs (16 atoms, spin-polarised): from 13 s (150 k-points, light settings) to 57 s (480 k-points) on 16 vCPUs, summing to 3.7 min.", "r²SCAN relaxation, 5 runs (spin-polarised): from 15 s (8 atoms, 10×10×10 k-mesh, 5 steps) to 60 s (16 atoms, 245 k-points, 6 steps) on 16 vCPUs, summing to 3.0 min.", "r²SCAN single point with band energies (8 atoms, 10×10×10 k-mesh, bands at 194 k-points, spin-polarised): 18 s on 16 vCPUs (AMD EPYC).", "Together these used 2.2 vCPU-hours."]}}